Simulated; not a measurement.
{"formula": "KScS4", "space_group": "P4/nbm", "property": "refractive index and optical absorption", "method": {"name": "r²SCAN by independent particles, moved to HSE06's gap, without excitons, local fields, phonons or spin–orbit coupling", "program": "dft", "known_error": "In our tests on 54 crystals with direct gaps over 1.2 eV, it missed the refractive index measured below the gap by 3% on average, while Abbe numbers were about a quarter too high, and absorption near the edge was often only half the measured."}, "notes": ["Local fields, which are strong in a molecule or a molecular ion, would lower the index most along its bonds, and can halve the birefringence.", "The onsets share the error of HSE06's gap. In our tests on 150 semiconductors to which it gave 1 to 4 eV, HSE06 missed the measured gap by 0.3 eV on average, and was up to about 1 eV too narrow in ionic ones."], "values": {"refractive_index_at_long_wavelengths": 2.47, "electronic_permittivity": 6.12, "refractive_index_at_589_nm": 2.66, "refractive_index_at_589_nm_by_polarisation": {"across c": 2.83, "along c": 2.28}, "birefringence_at_long_wavelengths": 0.444, "birefringence_at_589_nm": 0.558, "abbe_number": null, "onset_of_direct_absorption_at_1_per_μm_eV": 2.83, "onset_above_band_gap_eV": 1.26, "onset_of_direct_absorption_at_10_per_μm_eV": 2.97, "direct_absorption_at_589_nm_per_μm": 0, "efficiency_of_an_ideal_solar_cell_0.5_μm_thick_by_direct_absorption_percent": 3.4}, "structure": {"origin_choice": 2, "cell": {"a": 5.741, "c": 7.792}, "sites": [["K", "2a", 0.25, 0.25, 0], ["Sc", "2b", 0.25, 0.25, 0.5], ["S", "8m", 0.1207, 0.8793, 0.3038]], "relaxed_in": "r²SCAN", "starting_structure": "a calculated one from the Alexandria database"}, "ground_state": {"method": "r²SCAN", "program": "dft", "energy_above_hull_meV_per_atom": 51, "magnetic_order": "none"}, "notes_on_the_results": {"notes": ["Every transition is moved up by 0.64 eV, which makes the least direct gap 1.93 eV, as in HSE06. The band gap in HSE06 is 1.57 eV, and without phonons nothing is absorbed between the two.", "The transition across r²SCAN's least direct gap, at Γ, is forbidden or nearly so: its Kane energy 2|p|²/m is under 0.01 eV. The first transition at that point whose mean Kane energy is 1 eV or more lies 1.03 eV higher.", "Direct absorption that is under 1 per μm, but can still matter in a thick piece, begins at the least direct gap of 1.93 eV.", "Some polarisation reaches 1 per μm at 2.81 eV, and at 3.06 eV all of them do, a spread of 0.25 eV. By axis, it is first reached at 2.81 eV across c and 3.06 eV along c.", "Up to 9 eV, the mean ε₂, smoothed by 0.1 eV, has peaks of 9.9 at 5.6 eV and 6.2 at 8.4 eV.", "The mean index rises by 0.1896 from 656 to 486 nm, for an Abbe number of 8.8, which doesn't count, since the crystal absorbs at or near those wavelengths.", "Sunlight (AM1.5G) offers 26.7 mA/cm² above the band gap of 1.57 eV, of which a film 500 nm thick on a mirror, with no reflection at its front, absorbs 3.1 by direct transitions. With only the radiative loss of a perfect absorber with that gap, a film's efficiency would be 3.4%. With so indirect a gap a real film also absorbs with a phonon's help, as silicon does, and could be far more efficient.", "The remaining notes are on the crystal's structure and ground state.", "At its size, the gap in r²SCAN is typically 20 to 40% too narrow, by our tests, and can be under half the real one."]}, "run_times": {"this_property": ["HSE06 single point with band energies (12 atoms, 64 k-points, bands at 1 k-point): 17 s on 16 vCPUs (Intel Xeon).", "r²SCAN single point with independent-particle optics (12 atoms, 150 k-points, 75-point k-mesh for the optics, 103 bands, k·p interpolation between the k-points): 38 s on 4 vCPUs (Intel Xeon).", "r²SCAN single point with independent-particle optics (12 atoms, 150 k-points, 1 k-point for the optics, 28 empty bands): 11 s on 4 vCPUs (AMD EPYC).", "Together these used 7.8 vCPU-minutes."]}}